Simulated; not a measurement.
{"formula": "BaTb2O4", "space_group": "Pnma", "property": "electronic permittivity and Born charges", "method": {"name": "HSE06 perturbation theory, with the ions held, on the structure from r²SCAN", "program": "our DFT code", "known_error": "In our tests of HSE06 on 19 crystals without moments, the electronic permittivity was typically 2% from the measured one, and at worst 35% too low, but no tested crystal had 4f in the core."}, "notes": ["The indices and the reflectance, at normal incidence, hold well below the gap and above the vibrations, and the polarisability is by Clausius and Mossotti's relation. A single permittivity is a mean over directions, and the single index and the reflectance follow from the mean electronic permittivity. The principal indices are listed lowest first, and the birefringence is their spread.", "Tensors have x along a and y in the plane of a and b, and a Born tensor is that of the atom at its site's listed position, with a row for each direction of the field. An element's sites are numbered in the structure's order.", "The structure's stability wasn't tested in HSE06.", "The remaining notes are on the crystal's structure and ground state.", "Tb is calculated as trivalent, with its 4f electrons held in the core, so their moment and levels are left out. Its PAW file is pslibrary's, regenerated with an added f projector that was set by agreement with VASP.", "Tb's filled 4f level can really lie above the anions' bands, and narrow the gap greatly.", "The gap in r²SCAN is usually too narrow, unless a real 4f level lies inside it."], "caution": "Some of these results are doubtful; see the notes after them.", "structure": {"cell": {"a": 10.44, "b": 3.476, "c": 12.169}, "sites": [["Ba", "4c", 0.2473, 0.25, 0.1487], ["Tb", "4c", 0.0749, 0.25, 0.3889], ["Tb", "4c", 0.0775, 0.25, 0.8904], ["O", "4c", 0.0706, 0.25, 0.5747], ["O", "4c", 0.29, 0.25, 0.8391], ["O", "4c", 0.3831, 0.25, 0.5183], ["O", "4c", 0.482, 0.25, 0.2827]], "relaxed_in": "r²SCAN", "starting_structure": "a calculated one from the Materials Project"}, "values": {"electronic_permittivity": 3.87, "refractive_index": 1.97, "principal_refractive_indices": [1.954, 1.961, 1.985], "birefringence": 0.031, "reflectance_below_the_gap": 0.106, "electronic_polarisability_Å3_per_formula_unit": 12.9, "electronic_permittivity_tensor": [[3.82, 0, 0], [0, 3.94, 0], [0, 0, 3.85]], "born_charges_e": [{"site": "Ba", "mean": 2.67, "tensor": [[2.88, 0, 0.09], [0, 2.55, 0], [0.08, 0, 2.58]]}, {"site": "Tb1", "mean": 3.84, "tensor": [[3.52, 0, -0.14], [0, 4.0, 0], [-0.14, 0, 3.99]]}, {"site": "Tb2", "mean": 3.79, "tensor": [[3.6, 0, -0.22], [0, 4.15, 0], [-0.14, 0, 3.6]]}, {"site": "O1", "mean": -2.58, "tensor": [[-2.49, 0, -0.12], [0, -2.75, 0], [0.03, 0, -2.51]]}, {"site": "O2", "mean": -2.58, "tensor": [[-2.94, 0, -0.09], [0, -2.7, 0], [-0.08, 0, -2.09]]}, {"site": "O3", "mean": -2.57, "tensor": [[-2.41, 0, 0.1], [0, -2.73, 0], [0.1, 0, -2.55]]}, {"site": "O4", "mean": -2.57, "tensor": [[-2.16, 0, 0.3], [0, -2.54, 0], [0.43, 0, -3.0]]}]}, "ground_state": {"method": "r²SCAN", "program": "our DFT code", "energy_above_hull_meV_per_atom": 0, "magnetic_order_without_4f_moments": "none"}, "notes_on_the_results": {"notes": ["The field's k-mesh was a little too coarse. So HSE06's response is corrected by two thirds of the change that r²SCAN shows from that mesh to a converged one, since HSE06's electronic permittivity changed by about that share in our tests. Uncorrected, the mean electronic permittivity is 3.82.", "The remaining notes are on the crystal's structure and ground state.", "Learned potentials relaxed some other structures of this formula and put them higher, and DFT didn't calculate them, so one may still be lower."]}, "run_times": {"this_property": ["Our DFT code, HSE06 single point (28 atoms, 6 k-points): 68 s on 16 vCPUs (Intel Xeon).", "Our DFT code, HSE06 DFPT permittivity and Born charges with their ground state (28 atoms, 6 k-points): 6.6 min on 16 vCPUs (AMD EPYC).", "Our DFT code, r²SCAN DFPT permittivity and Born charges with their ground state, 2 runs (28 atoms): 71 s (6 k-points) and 3.7 min (24 k-points, 24-point k-mesh for the field's response in a reduced basis) on 16 vCPUs.", "Together these used 3.4 vCPU-hours."]}}